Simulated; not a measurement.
{"formula": "K4Np3S8", "space_group": "R-3m", "property": "relaxed structure and formation energy", "method": {"name": "r²SCAN+rVV10", "program": "dft", "known_error": "On compounds of Pa to Cm in our tests, with or without rVV10, it missed over 50 measured formation enthalpies by 0.07 to 0.08 eV per atom and 147 volumes by 2.2% on average."}, "notes": ["A learned potential took the relaxation's first steps, and DFT finished it. No distortion of lower symmetry was looked for, except any that an order of spins or orbitals brings, so the crystal may be unstable against one.", "The hull is built from a list of measured and predicted phases of these elements, in the same method. Most of those were relaxed by a learned potential and then loosely by DFT, which in a few left the potential's cell as it was.", "In our tests the cohesive energies of Th to Cm missed by up to 1 eV per atom.", "A label such as K1 counts that element's sites, in the structure's order.", "The formation energy is relative to bcc K, α-Np and orthorhombic S₈.", "Our list of phases has no other structure of this formula, so none was compared.", "A partly filled 5f shell has several states in r²SCAN, and a calculation can end in one that is up to 0.1 eV per atom above the lowest, with another gap and another ranking of the magnetic orders.", "The moments on neptunium are the spins alone, without the orbital moment, which opposes the spin and is usually as large or larger. The real moments on neptunium, and their order, may be quite different, or they may vanish.", "Neptunium has no stable isotope, so this crystal is radioactive.", "r²SCAN+rVV10 can choose the wrong magnetic order, or give one to a crystal that really has none."], "structure": {"cell": {"a": 8.235, "c": 23.112}, "sites": [["K", "3a", 0, 0, 0], ["K", "3b", 0, 0, 0.5], ["K", "6c", 0, 0, 0.3574], ["Np", "9d", 0.5, 0, 0.5], ["S", "6c", 0, 0, 0.2271], ["S", "18h", 0.1497, 0.8503, 0.1031]], "relaxed_in": "r²SCAN+rVV10", "before_relaxation": {"source": "a calculated one from the Alexandria database", "space_group": "R-3m", "cell": {"a": 8.238, "c": 23.387}, "sites": [["K", "3a", 0, 0, 0], ["K", "3b", 0, 0, 0.5], ["K", "6c", 0, 0, 0.3562], ["Np", "9d", 0.5, 0, 0.5], ["S", "6c", 0, 0, 0.2255], ["S", "18h", 0.1483, 0.8517, 0.104]]}}, "values": {"formation_energy_eV_per_atom": -1.702, "energy_above_hull_meV_per_atom": 85, "cohesive_energy_eV_per_atom": 4.57, "band_gap_eV": 1.17, "gap_is_direct": true, "least_direct_gap_eV": 1.17, "density_g_per_cm3": 4.13, "volume_Å3_per_atom": 30.16, "magnetic_order": "antiferromagnetic", "kind_of_order_is_decided_in_this_method": true, "net_moment_μB_per_formula_unit": 0.0, "dimensions_of_bonding": 3, "is_polar": false, "nearest_neighbours_Å": {"Np–S": 2.7, "K–S": 3.0}, "neighbours": {"K1": "6 S at 3.20 Å", "K2": "6 S at 3.00 Å [KS₆ octahedron, angles 82 to 98°]", "K3": "4 S (1 at 3.01 and 3 at 3.19 Å) [KS₄, with angles of 91 and 125°]", "Np": "6 S (4 at 2.70 and 2 at 2.76 Å) [NpS₆ octahedron, angles 82 to 98°]", "S1": "3 Np at 2.76 Å and 1 K at 3.01 Å", "S2": "2 Np at 2.70 Å (99° apart) and 3 K (1 at 3.00, 1 at 3.19 and 1 at 3.20 Å)"}, "shortest_distances_of_other_pairs_Å": {"K–K": 3.29}, "lowest_mixture_of_other_formulas": [{"formula": "K2NpS3", "space_group": "C2/m", "share_of_atoms": 0.767, "formation_energy_eV_per_atom": -1.769, "structure_is_from": "Alexandria"}, {"formula": "Np3S5", "space_group": "Pnma", "share_of_atoms": 0.133, "formation_energy_eV_per_atom": -2.07, "structure_is_from": "the Materials Project"}, {"formula": "KNp2S6", "space_group": "Immm", "share_of_atoms": 0.1, "formation_energy_eV_per_atom": -1.556, "structure_is_by_analogy": true}], "energy_above_that_mixture_meV_per_atom": 85}, "notes_on_the_results": {"notes": ["Through its 6 S, Np shares edges with 4 Np. That count leaves out K.", "Its gap is called direct or indirect in the zone of the magnetic cell, which is twice as large as the crystal's primitive cell and folds its bands. r²SCAN puts the filled 5f levels of neptunium too high and the empty ones too low, so the real gap may be much wider than r²SCAN's.", "Its bands and formation energy have no values with spin–orbit coupling, since the further runs for that didn't find the crystal's gap again, even without the coupling. In r²SCAN+rVV10 their gaps are 0.98 eV with it and 1.13 eV without it, on their own k-mesh."]}, "run_times": {"relaxation_and_ground_state": ["The learned potential PET-OMat, first guess at the structure, which DFT may not use (15 atoms): 8 s on 4 vCPUs (Intel Xeon).", "r²SCAN+rVV10 single point, 4 runs (15 atoms): from 44 s (3×3×3 k-mesh, light settings) to 9.4 min (25 k-points, spin-polarised) on 4 vCPUs (Intel Xeon), summing to 24 min.", "r²SCAN+rVV10 single point, 8 runs (spin-polarised): from 98 s (30 atoms, 16 k-points, light settings) to 11 min (30 atoms, 54 k-points) on 16 vCPUs, summing to 37 min.", "r²SCAN+rVV10 relaxation, with its SCF unconverged (15 atoms, 50 k-points, spin-polarised): 3.5 min on 16 vCPUs (Intel Xeon).", "r²SCAN+rVV10 relaxation (15 atoms, 50 k-points, spin-polarised, 6 steps): 4.7 min on 16 vCPUs (AMD EPYC).", "r²SCAN+rVV10 single point with band energies, 3 runs (30 atoms, spin-polarised): from 9.0 min (8 k-points, bands at 13 k-points) to 30 min (54 k-points, bands at 20 k-points) on 16 vCPUs, summing to 51 min.", "r²SCAN+rVV10+SOC single point with band energies, 2 runs (30 atoms, 8 k-points): 15 min (bands at 13 k-points) and 2.8 h (with a search for the band edges over many further k-points) on 16 vCPUs.", "Together these used 75 vCPU-hours."]}}